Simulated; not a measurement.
{"formula": "C8H10N4O2", "space_group": "P-1", "property": "band gap", "method": {"name": "HSE06, without phonons or spin–orbit coupling, but for the values that name the coupling", "program": "dft", "known_error": ""}, "notes": ["HSE06's band edges were sought on its k-mesh, at points where the ground state's bands lie at or near their edges, and where its own levels pointed to a narrower gap. So a place that symmetry doesn't fix is usually taken from those bands, and is only rough.", "Coordinates of k are in the reciprocal axes of the conventional cell."], "values": {"band_gap_eV": 2.53, "gap_type": "indirect, but nearly direct", "valence_top_at": "Γ", "conduction_bottom_at": "near k = (0.25, −0.22, 0.02)", "least_direct_gap_eV": 2.55, "least_direct_gap_at": "Γ", "band_gap_with_spin_orbit_eV": 2.53}, "structure": {"cell": {"a": 5.835, "b": 7.307, "c": 10.088, "alpha": 100.83, "beta": 92.8, "gamma": 94.26}, "sites": [["C", "2i", 0.0692, 0.3781, 0.1535], ["C", "2i", 0.0891, 0.8444, 0.0931], ["C", "2i", 0.1404, 0.2293, 0.9254], ["C", "2i", 0.1606, 0.6993, 0.8677], ["C", "2i", 0.2178, 0.3408, 0.0475], ["C", "2i", 0.2395, 0.8093, 0.99], ["C", "2i", 0.2486, 0.7253, 0.5071], ["C", "2i", 0.3499, 0.2746, 0.5699], ["H", "2i", 0.1435, 0.6113, 0.5364], ["H", "2i", 0.2541, 0.1987, 0.8438], ["H", "2i", 0.2761, 0.6705, 0.7869], ["H", "2i", 0.1336, 0.8122, 0.4629], ["H", "2i", 0.2505, 0.356, 0.6446], ["H", "2i", 0.3477, 0.8084, 0.5948], ["H", "2i", 0.2848, 0.281, 0.4678], ["H", "2i", 0.3341, 0.1282, 0.5809], ["H", "2i", 0.3935, 0.4024, 0.0628], ["H", "2i", 0.4158, 0.869, 1.0067], ["O", "2i", 0.0344, 0.9996, 0.3078], ["O", "2i", 0.3801, 0.0124, 0.2378], ["N", "2i", 0.1302, 0.4918, 0.2788], ["N", "2i", 0.1725, 0.9589, 0.2203], ["N", "2i", 0.3477, 0.5419, 0.2957], ["N", "2i", 0.4107, 0.6526, 0.4098]], "relaxed_in": "r²SCAN+rVV10", "starting_structure": "a measured one from the Crystallography Open Database"}, "ground_state": {"method": "r²SCAN+rVV10", "program": "dft", "energy_above_hull_meV_per_atom": 390, "band_gap_eV": 1.85, "magnetic_order": "none"}, "notes_on_the_results": {"notes": ["Spin–orbit coupling doesn't change the gap in r²SCAN on this structure, and so is taken not to change HSE06's.", "The remaining notes are on the crystal's structure and ground state.", "Its volume ends 10% smaller than in the measured structure from which it began. The calculation leaves out thermal and zero-point expansion."]}, "run_times": {"this_property": ["HSE06 single point with band energies (48 atoms, 24 k-points, bands at 5 k-points): 44 s on 16 vCPUs (Intel Xeon).", "r²SCAN single point, 2 runs (48 atoms): 5 s (24 k-points) and 22 s (96 k-points) on 16 vCPUs.", "r²SCAN single point with band energies, 2 runs (48 atoms, 24 k-points): 11 s (bands at 23 k-points) and 30 s (bands at 114 k-points) on 16 vCPUs (Intel Xeon).", "r²SCAN+SOC single point with band energies (48 atoms, 24 k-points, with a search for the band edges over many further k-points): 21 s on 16 vCPUs (Intel Xeon).", "Together these used 35 vCPU-minutes.", "Of these, the runs added for a study of the band edges with spin–orbit coupling (methods run: r²SCAN, r²SCAN+SOC) used 24 vCPU-minutes.", "A calculation may also rest on runs that weren't added for it."]}}